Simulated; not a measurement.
{"formula": "NaLiNi(PO4)F", "space_group": "P2_1/c", "property": "magnetic ordering temperature, exchange couplings and magnons", "method": {"name": "r²SCAN+U (U = 2.4 eV on Ni) fit to collinear orders' energies, with a classical Monte Carlo", "program": "The DFT code and UppASD 6.0.2", "known_error": "On oxides and fluorides with a U it was mostly too low, and came within a quarter of the measured ordering temperature for 7 of 9 in our first test but only 1 of 11 in a second, where it gave 0.1 to 2 times the measured one, and it was far too high for a ferromagnetic iodide."}, "notes": ["These values belong to the calculated collinear order, which may well not be the real one, and another order would have others.", "The couplings are from the energies of collinear orders, with the relaxed crystal held. 18 runs were made, in cells of up to 72 atoms. The k-meshes have 12 to 24 points.", "The Curie–Weiss temperature is much rougher than an ordering temperature, and can have the wrong sign where couplings compete.", "A coupling's neighbours are the number of such pairs that an atom of its first site has, on average.", "With the same couplings, quantum spins S would have mean-field and Curie–Weiss temperatures (S + 1)/S times as large as these classical ones.", "With a U the couplings and magnons may still be too strong. Classical spins order too low, which can hide that in the temperature.", "The remaining notes are on the crystal's structure and ground state.", "In our tests on oxides of divalent Mn or Ni, the gap in r²SCAN with a U was mostly too narrow, by up to 1.8 eV.", "r²SCAN+U can choose the wrong magnetic order, or give one to a crystal that really has none."], "caution": "Some of these results are doubtful; see the notes after them.", "structure": {"cell": {"a": 6.782, "b": 11.174, "c": 5.011, "beta": 89.68}, "sites": [["Na", "4e", 0.0123, 0.1658, 0.2466], ["Li", "4e", 0.2386, 0.08, 0.7347], ["Ni", "4e", 0.4799, 0.1722, 0.266], ["P", "4e", 0.2561, 0.5817, 0.7263], ["O", "4e", 0.0433, 0.6244, 0.7633], ["O", "4e", 0.2826, 0.0417, 0.359], ["O", "4e", 0.3043, 0.5731, 0.4239], ["O", "4e", 0.3968, 0.6714, 0.8637], ["F", "4e", 0.29, 0.2118, 0.9622]], "relaxed_in": "r²SCAN+U (U = 2.4 eV on Ni)", "starting_structure": "a measured one from the Crystallography Open Database"}, "values": {"curie_temperature_K": 1.6, "mean_field_temperature_K": 7.1, "curie_weiss_temperature_K": 7.1, "model_keeps_the_order": true, "magnon_bandwidth_meV": 3.6, "mean_spins_with_what_they_induce_μB": {"Ni": 2.0}, "chief_couplings": [{"pair": "Ni–Ni", "distance_Å": 3.05, "neighbours": 2, "J_meV": 0.86}, {"pair": "Ni–Ni", "distance_Å": 4.69, "neighbours": 1, "J_meV": 0.08}, {"pair": "Ni–Ni", "distance_Å": 5.6, "neighbours": 2, "J_meV": 0.02}]}, "ground_state": {"method": "r²SCAN+U", "program": "dft", "energy_above_hull_meV_per_atom": 0, "magnetic_order": "ferromagnetic", "kind_of_order_is_decided_in_this_method": false}, "notes_on_the_results": {"notes": ["They are fitted to E = −Σ J e·e over pairs of unit vectors, so a positive J favours parallel spins. There are 7 couplings, out to 7.4 Å, which take in those of longer bonds. Of the couplings, 4 are too small to tell from none, and taken as none. The fit misses the energies by 0.02 meV per spin, where those energies span 1.8 meV per spin. So large a misfit could hide weak couplings that matter, so the results are rough.", "All of one atom's couplings add up to: Ni +1.84 meV.", "In the model this order is stable against every small turn, so no spiral, canting or other order lies lower.", "In one direction its order has next to no stiffness, since its layers or chains are hardly coupled or since couplings cancel, and a lone layer or chain of such spins never quite orders. So the Monte Carlo's figure is only an estimate: the temperature at which the order spreads across the finite sample that was simulated, or across one of its layers. Whether and where the real crystal orders would depend on its anisotropy and on quantum fluctuations, which are left out.", "The magnons are from linear spin-wave theory without anisotropy, and some spins twist almost freely, at least in one direction, so no stiffness is given for the long waves.", "The remaining notes are on the crystal's structure and ground state.", "The magnetic order is undecided, since the lowest states are too close to rank with confidence.", "The gap depends on the order: in r²SCAN+U and on the same k-points, another state, with opposed spins and no net moment, has a gap that is 0.07 eV wider."]}, "run_times": {"this_property": ["r²SCAN+U single point, 18 runs (spin-polarised): from 12 s (36 atoms, 24 k-points) to 20 s (72 atoms, 12 k-points) on 16 vCPUs (AMD EPYC), summing to 5.2 min.", "UppASD, classical Heisenberg Monte Carlo temperature scan with the model's ground state and spin waves (4 spins and 10 couplings per cell, supercells of some thousands of spins): 24 s on 16 vCPUs (AMD EPYC).", "Together these used 90 vCPU-minutes."]}}